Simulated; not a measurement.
{"material": "amorphous Ti₀.₈Hf₀.₂O₁.₂₂N₀.₅₂ on Si", "family": "amorphous insulators on silicon, germanium and other cubic channels", "design": {"channel": "Si", "host": "Ti", "guest": "Hf", "share": 0.2, "nitrogen": 0.3}, "what": "one periodic stack of amorphous Ti₀.₈Hf₀.₂O₁.₂₂N₀.₅₂ and Si(001), with two interfaces", "formula": "Hf9Ti36N28O64Si88", "method": "A stack is periodic, with two abrupt interfaces on Si(001), and has no native oxide, interlayer, hydrogen or fixed charge. The insulator has just enough extra anions to take the electrons of the faces' cut bonds. The insulator was melted and quenched between the faces by the learned potential PET-MAD, with every mass set to 25 u, under restraints that keep the channel whole, its back bonds free of anions, the anions apart and the film unpolarised. Then r²SCAN relaxed it for up to about eight steps at one k-point, with the channel's inner planes held, and lined up the two sides by the potentials at their atoms. The insulator's edges are medians over 5 cells of the glass alone, which PET-MAD quenched and r²SCAN relaxed. They are from PBE0 with 1/ε∞ of exact exchange, in one snapshot of PET-MAD's zero-point and 300 K vibrations. The channel's edges are HSE06's at r²SCAN's lattice, with the valence edge raised as spin–orbit coupling raises r²SCAN's. The code is our DFT code, but for the channel's lattice and spin–orbit shift and the glass's ε∞, which are VASP's.", "check_against_measurements": {"summary": "This method failed its check, against internal photoemission from one group on 12 channels and photoemission from seven groups on silicon. Between channels, a change in the insulator's conduction edge over the channel's valence edge was 0.68 eV off (root mean square), where 0.5 was allowed and predicting no change gives 0.70. A change of insulator was 0.69 eV off for electrons, against 0.64, and 0.87 for holes, against 0.92. Without silica, both were about twice as far off as predicting no change. Against internal photoemission, the conduction edges of insulators other than silica lay 0.5 eV too low on silicon, on average, and 0.5 eV too high on germanium. Barriers for holes were 0.7 eV too high on average, and Al₂O₃'s and HfO₂'s on silicon 0.9 to 2.3 eV too high. Nine of the alloy channels weren't compared, SiGe among them. The channel's gap, which the barrier for electrons subtracts, is unchecked, as are the density, the permittivity and the bonds.", "properties": {}}, "caveats": ["The potential feels no long-range field, and it sets where the ions near the interface end up, and so the interface's dipole. Melting eight pairs again in r²SCAN moved their mean barriers by up to 0.7 eV, and the standard errors leave that out.", "A stack has a gap if r²SCAN gives it over 0.3 eV at its one k-point. The others are averaged in, and the mean is unsound if they are the majority.", "By our own rule, a cell is partly crystallised if its cations' strongest Bragg peak is over half a perfect crystal's. Glassy ones have 0.15 to 0.4 of it, and some lie between.", "The hybrid's gaps of these glasses can miss those of real films by about 2 eV either way. Silica's is 9.9 eV against a measured 8.9 (Afanas'ev and Stesmans, 2000)."], "against_photoemission": "This very pair wasn't compared. In the check's TiO₂ on Si, the barrier for holes is 1.13 eV above one group's measured value. Nitrogen moves the valence edge, and this design may miss by another amount.", "this_stack": {"electron_barrier_ev": null, "hole_barrier_ev": null, "r2scan_gap_at_one_k_point_ev": 0.243}, "mean_of_all_stacks": {"electron_barrier_ev": null, "hole_barrier_ev": null, "percent_with_a_gap": 30.0}, "partly_crystallised": false, "strongest_bragg_peak_of_the_cations": 0.215, "mean_atom_of_the_channel_faces": {"bonds_to_insulator_anions": 2.0, "bonds_to_insulator_cations": 0.125, "bonds_along_the_face": 0.0, "share_with_under_four_bonds": 0.0}, "largest_force_left_ev_angstrom": 0.141, "quench_ps": 14.1, "structure_from_learned_potential": {"lattice_angstrom": [[10.88, 0.0, 0.0], [0.0, 10.88, 0.0], [0.0, 0.0, 30.615]], "sites_fractional": [["Si", 0.9835, 0.9886, 0.4458], ["Si", 0.267, 0.2548, 0.4419], ["Si", 0.0121, 0.5165, 0.443], ["Si", 0.2228, 0.721, 0.4468], ["Si", 0.5199, 0.0069, 0.4427], ["Si", 0.7274, 0.2204, 0.4457], ["Si", 0.4819, 0.4519, 0.4555], ["Si", 0.7669, 0.7847, 0.4428], ["Si", 0.1209, 0.3697, 0.4008], ["Si", 0.3772, 0.1167, 0.3986], ["Si", 0.1211, 0.8688, 0.4018], ["Si", 0.3819, 0.6173, 0.4081], ["Si", 0.6246, 0.369, 0.4032], ["Si", 0.876, 0.1261, 0.4001], ["Si", 0.6247, 0.8745, 0.3961], ["Si", 0.8727, 0.6309, 0.401], ["Si", 0.998, 0.25, 0.3554], ["Si", 0.2464, 0.9947, 0.3564], ["Si", 0.9982, 0.7499, 0.355], ["Si", 0.2528, 0.4997, 0.3584], ["Si", 0.5001, 0.249, 0.3557], ["Si", 0.7525, 0.0016, 0.3545], ["Si", 0.495, 0.7433, 0.3574], ["Si", 0.747, 0.4997, 0.358], ["Si", 0.125, 0.125, 0.3109], ["Si", 0.375, 0.375, 0.3109], ["Si", 0.125, 0.625, 0.3109], ["Si", 0.375, 0.875, 0.3109], ["Si", 0.625, 0.125, 0.3109], ["Si", 0.875, 0.375, 0.3109], ["Si", 0.625, 0.625, 0.3109], ["Si", 0.875, 0.875, 0.3109], ["Si", 0.0, 0.0, 0.2665], ["Si", 0.25, 0.25, 0.2665], ["Si", 0.0, 0.5, 0.2665], ["Si", 0.25, 0.75, 0.2665], ["Si", 0.5, 0.0, 0.2665], ["Si", 0.75, 0.25, 0.2665], ["Si", 0.5, 0.5, 0.2665], ["Si", 0.75, 0.75, 0.2665], ["Si", 0.125, 0.375, 0.2221], ["Si", 0.375, 0.125, 0.2221], ["Si", 0.125, 0.875, 0.2221], ["Si", 0.375, 0.625, 0.2221], ["Si", 0.625, 0.375, 0.2221], ["Si", 0.875, 0.125, 0.2221], ["Si", 0.625, 0.875, 0.2221], ["Si", 0.875, 0.625, 0.2221], ["Si", 0.0, 0.25, 0.1777], ["Si", 0.25, 0.0, 0.1777], ["Si", 0.0, 0.75, 0.1777], ["Si", 0.25, 0.5, 0.1777], ["Si", 0.5, 0.25, 0.1777], ["Si", 0.75, 0.0, 0.1777], ["Si", 0.5, 0.75, 0.1777], ["Si", 0.75, 0.5, 0.1777], ["Si", 0.125, 0.125, 0.1333], ["Si", 0.375, 0.375, 0.1333], ["Si", 0.125, 0.625, 0.1333], ["Si", 0.375, 0.875, 0.1333], ["Si", 0.625, 0.125, 0.1333], ["Si", 0.875, 0.375, 0.1333], ["Si", 0.625, 0.625, 0.1333], ["Si", 0.875, 0.875, 0.1333], ["Si", 0.002, 0.0001, 0.0888], ["Si", 0.2507, 0.252, 0.0861], ["Si", 0.0019, 0.4982, 0.088], ["Si", 0.2501, 0.7465, 0.0885], ["Si", 0.5043, 0.9987, 0.0882], ["Si", 0.7518, 0.2498, 0.0907], ["Si", 0.495, 0.5033, 0.0878], ["Si", 0.7462, 0.7533, 0.0882], ["Si", 0.1269, 0.3778, 0.0396], ["Si", 0.3858, 0.1294, 0.0439], ["Si", 0.1239, 0.872, 0.0451], ["Si", 0.3701, 0.6238, 0.0402], ["Si", 0.6263, 0.376, 0.0483], ["Si", 0.8806, 0.1307, 0.0461], ["Si", 0.6232, 0.8717, 0.0404], ["Si", 0.8732, 0.6284, 0.0463], ["Si", 0.9729, 0.2781, 0.9981], ["Si", 0.2769, 0.9779, 0.0065], ["Si", 0.0078, 0.7334, 0.0003], ["Si", 0.2198, 0.529, 0.9922], ["Si", 0.5339, 0.2376, 1.0], ["Si", 0.7368, 0.0264, 0.0041], ["Si", 0.4729, 0.7665, 0.9948], ["Si", 0.7638, 0.4862, 0.0047], ["N", 0.0237, 0.1909, 0.8585], ["O", 0.5809, 0.4807, 0.876], ["O", 0.7703, 0.5645, 0.5498], ["Ti", 0.0006, 0.7136, 0.729], ["Ti", 0.8349, 0.2972, 0.6125], ["O", 0.3727, 0.8767, 0.9861], ["O", 0.3434, 0.8271, 0.6686], ["O", 0.1169, 0.9603, 0.816], ["N", 0.8529, 0.2918, 0.7316], ["N", 0.6802, 0.8399, 0.8938], ["O", 0.0442, 0.0363, 0.4907], ["Ti", 0.4621, 0.9556, 0.6893], ["O", 0.8552, 0.9064, 0.4576], ["O", 0.6966, 0.9935, 0.5377], ["Ti", 0.9243, 0.129, 0.7108], ["Ti", 0.4472, 0.0968, 0.7735], ["Ti", 0.6623, 0.4939, 0.8155], ["N", 0.7857, 0.3769, 0.8082], ["Ti", 0.8217, 0.7315, 0.8054], ["N", 0.6019, 0.8629, 0.7184], ["O", 0.9352, 0.77, 0.9562], ["O", 0.9442, 0.3502, 0.57], ["O", 0.3748, 0.5461, 0.6742], ["O", 0.0905, 0.1045, 0.7311], ["Ti", 0.7242, 0.0806, 0.6535], ["Ti", 0.7493, 0.943, 0.7468], ["Ti", 0.8364, 0.4179, 0.5298], ["N", 0.2354, 0.2629, 0.6739], ["O", 0.6461, 0.6477, 0.7691], ["O", 0.5949, 0.4641, 0.7012], ["Ti", 0.7628, 0.3989, 0.6943], ["Ti", 0.5346, 0.0083, 0.5711], ["Ti", 0.3896, 0.8368, 0.5295], ["O", 0.594, 0.1752, 0.7888], ["Ti", 0.0044, 0.5739, 0.6427], ["Ti", 0.1728, 0.514, 0.8857], ["O", 0.2074, 0.0488, 0.9682], ["Ti", 0.2019, 0.2443, 0.8351], ["O", 0.857, 0.4534, 0.6467], ["O", 0.1033, 0.8835, 0.6486], ["O", 0.5204, 0.4443, 0.7893], ["Hf", 0.6566, 0.6721, 0.5832], ["O", 0.8023, 0.9932, 0.9562], ["O", 0.3526, 0.0405, 0.6406], ["Ti", 0.081, 0.7666, 0.818], ["O", 0.0881, 0.3216, 0.7929], ["O", 0.2433, 0.1918, 0.4885], ["Ti", 0.5072, 0.4893, 0.6455], ["N", 0.2819, 0.1551, 0.7851], ["O", 0.1139, 0.6345, 0.987], ["O", 0.7141, 0.2613, 0.6589], ["N", 0.7972, 0.0423, 0.8697], ["O", 0.6399, 0.6498, 0.6478], ["O", 0.7391, 0.6279, 0.8469], ["O", 0.6215, 0.1129, 0.4572], ["Ti", 0.4438, 0.5055, 0.7418], ["O", 0.489, 0.725, 0.8411], ["O", 0.5383, 0.8053, 0.5615], ["N", 0.6427, 0.1366, 0.982], ["Hf", 0.7194, 0.6898, 0.7068], ["Ti", 0.7139, 0.1695, 0.5416], ["O", 0.1589, 0.6663, 0.8573], ["Ti", 0.1782, 0.2802, 0.7391], ["N", 0.1344, 0.814, 0.751], ["Ti", 0.2512, 0.9024, 0.6177], ["O", 0.7178, 0.7552, 0.4931], ["O", 0.1185, 0.614, 0.4589], ["N", 0.126, 0.4495, 0.6296], ["Ti", 0.9364, 0.8494, 0.6369], ["O", 0.1621, 0.1881, 0.5819], ["Hf", 0.951, 0.435, 0.7692], ["N", 0.9809, 0.6346, 0.7866], ["O", 0.5865, 0.9963, 0.6326], ["N", 0.4683, 0.3311, 0.6254], ["O", 0.9427, 0.4698, 0.4862], ["O", 0.2606, 0.1584, 0.8807], ["O", 0.8021, 0.8114, 0.5875], ["O", 0.2824, 0.7651, 0.5841], ["Ti", 0.536, 0.3557, 0.5647], ["N", 0.8986, 0.7143, 0.6708], ["O", 0.2466, 0.4977, 0.9409], ["O", 0.5064, 0.7044, 0.9485], ["Ti", 0.2106, 0.4688, 0.6828], ["Ti", 0.6287, 0.3977, 0.9236], ["Hf", 0.867, 0.872, 0.9083], ["Ti", 0.9373, 0.3036, 0.8935], ["N", 0.7057, 0.3394, 0.572], ["N", 0.871, 0.075, 0.7792], ["O", 0.5296, 0.5332, 0.5861], ["N", 0.0747, 0.4034, 0.7178], ["O", 0.9687, 0.2155, 0.6546], ["N", 0.8455, 0.8018, 0.7447], ["Ti", 0.7565, 0.2145, 0.7782], ["Ti", 0.9459, 0.0374, 0.836], ["O", 0.6974, 0.5198, 0.9567], ["N", 0.1306, 0.6316, 0.6904], ["N", 0.5416, 0.172, 0.5543], ["N", 0.927, 0.8234, 0.8412], ["O", 0.3135, 0.4004, 0.7391], ["Ti", 0.1894, 0.9941, 0.7644], ["Ti", 0.3899, 0.199, 0.6602], ["O", 0.5183, 0.4336, 0.5063], ["O", 0.4696, 0.9246, 0.4829], ["N", 0.2529, 0.7755, 0.4975], ["O", 0.0255, 0.6722, 0.5965], ["Hf", 0.1857, 0.0761, 0.5338], ["Hf", 0.5879, 0.681, 0.8903], ["Ti", 0.263, 0.7373, 0.7132], ["O", 0.7999, 0.1277, 0.5977], ["O", 0.6961, 0.873, 0.8023], ["Hf", 0.1207, 0.107, 0.9171], ["O", 0.5084, 0.3231, 0.9552], ["N", 0.0023, 0.235, 0.9454], ["O", 0.7283, 0.1037, 0.7171], ["Hf", 0.506, 0.7948, 0.7802], ["O", 0.9599, 0.7953, 0.5187], ["O", 0.4893, 0.9659, 0.8129], ["Ti", 0.707, 0.121, 0.9207], ["Ti", 0.8105, 0.8555, 0.5287], ["O", 0.2484, 0.4023, 0.8529], ["O", 0.7545, 0.29, 0.9077], ["O", 0.017, 0.4502, 0.888], ["Ti", 0.1128, 0.2769, 0.6295], ["O", 0.025, 0.9656, 0.899], ["O", 0.3597, 0.3696, 0.449], ["O", 0.1153, 0.927, 0.5695], ["O", 0.8269, 0.5365, 0.7268], ["N", 0.7791, 0.2672, 0.495], ["Hf", 0.1183, 0.7568, 0.5469], ["O", 0.8693, 0.3868, 0.9906], ["N", 0.3818, 0.6675, 0.7514], ["N", 0.4663, 0.1201, 0.7096], ["Ti", 0.6362, 0.9617, 0.8548], ["N", 0.8649, 0.9834, 0.672], ["O", 0.5718, 0.0846, 0.893], ["O", 0.3588, 0.9315, 0.7464], ["N", 0.3532, 0.9852, 0.5572]]}, "structure_after_r2scan": {"lattice_angstrom": [[10.88, 0.0, 0.0], [0.0, 10.88, 0.0], [0.0, 0.0, 30.615]], "sites_fractional": [["Si", 0.9811, 0.9895, 0.4441], ["Si", 0.2674, 0.2574, 0.4415], ["Si", 0.0191, 0.5235, 0.4426], ["Si", 0.2262, 0.727, 0.4446], ["Si", 0.5243, 0.0167, 0.4466], ["Si", 0.7331, 0.2284, 0.4426], ["Si", 0.4798, 0.4555, 0.4523], ["Si", 0.7657, 0.7842, 0.4409], ["Si", 0.1227, 0.3727, 0.401], ["Si", 0.3795, 0.1191, 0.4001], ["Si", 0.1213, 0.872, 0.4011], ["Si", 0.382, 0.6185, 0.4071], ["Si", 0.6233, 0.3727, 0.4017], ["Si", 0.8781, 0.1282, 0.3986], ["Si", 0.6191, 0.8778, 0.398], ["Si", 0.8752, 0.6318, 0.4009], ["Si", 0.0005, 0.2526, 0.3548], ["Si", 0.249, 0.9975, 0.3565], ["Si", 0.9992, 0.7515, 0.3545], ["Si", 0.2533, 0.4999, 0.3576], ["Si", 0.5006, 0.2485, 0.3552], ["Si", 0.7512, 0.0012, 0.3547], ["Si", 0.4954, 0.745, 0.3569], ["Si", 0.7486, 0.5013, 0.3573], ["Si", 0.125, 0.125, 0.3109], ["Si", 0.375, 0.375, 0.3109], ["Si", 0.125, 0.625, 0.3109], ["Si", 0.375, 0.875, 0.3109], ["Si", 0.625, 0.125, 0.3109], ["Si", 0.875, 0.375, 0.3109], ["Si", 0.625, 0.625, 0.3109], ["Si", 0.875, 0.875, 0.3109], ["Si", 0.0, 0.0, 0.2665], ["Si", 0.25, 0.25, 0.2665], ["Si", 0.0, 0.5, 0.2665], ["Si", 0.25, 0.75, 0.2665], ["Si", 0.5, 0.0, 0.2665], ["Si", 0.75, 0.25, 0.2665], ["Si", 0.5, 0.5, 0.2665], ["Si", 0.75, 0.75, 0.2665], ["Si", 0.125, 0.375, 0.2221], ["Si", 0.375, 0.125, 0.2221], ["Si", 0.125, 0.875, 0.2221], ["Si", 0.375, 0.625, 0.2221], ["Si", 0.625, 0.375, 0.2221], ["Si", 0.875, 0.125, 0.2221], ["Si", 0.625, 0.875, 0.2221], ["Si", 0.875, 0.625, 0.2221], ["Si", 0.0, 0.25, 0.1777], ["Si", 0.25, 0.0, 0.1777], ["Si", 0.0, 0.75, 0.1777], ["Si", 0.25, 0.5, 0.1777], ["Si", 0.5, 0.25, 0.1777], ["Si", 0.75, 0.0, 0.1777], ["Si", 0.5, 0.75, 0.1777], ["Si", 0.75, 0.5, 0.1777], ["Si", 0.125, 0.125, 0.1333], ["Si", 0.375, 0.375, 0.1333], ["Si", 0.125, 0.625, 0.1333], ["Si", 0.375, 0.875, 0.1333], ["Si", 0.625, 0.125, 0.1333], ["Si", 0.875, 0.375, 0.1333], ["Si", 0.625, 0.625, 0.1333], ["Si", 0.875, 0.875, 0.1333], ["Si", 0.0025, 0.9995, 0.089], ["Si", 0.2512, 0.2516, 0.0863], ["Si", 0.0017, 0.4983, 0.088], ["Si", 0.2502, 0.7456, 0.088], ["Si", 0.5039, 0.999, 0.0877], ["Si", 0.7524, 0.2486, 0.0906], ["Si", 0.4953, 0.5027, 0.0876], ["Si", 0.746, 0.7529, 0.0883], ["Si", 0.1274, 0.3774, 0.0395], ["Si", 0.3834, 0.1286, 0.043], ["Si", 0.1229, 0.8715, 0.0448], ["Si", 0.3705, 0.6219, 0.0391], ["Si", 0.6251, 0.3735, 0.048], ["Si", 0.8807, 0.1281, 0.0456], ["Si", 0.6229, 0.8704, 0.0399], ["Si", 0.872, 0.6277, 0.046], ["Si", 0.974, 0.2764, 0.9989], ["Si", 0.2759, 0.9754, 0.0059], ["Si", 0.0068, 0.7334, 0.0005], ["Si", 0.2174, 0.5293, 0.992], ["Si", 0.5332, 0.2356, 0.9994], ["Si", 0.7359, 0.025, 0.0039], ["Si", 0.4728, 0.7658, 0.9944], ["Si", 0.7651, 0.4817, 0.0052], ["N", 0.0175, 0.1953, 0.8585], ["O", 0.5808, 0.4844, 0.8754], ["O", 0.7767, 0.5695, 0.5485], ["Ti", 0.0006, 0.7203, 0.7266], ["Ti", 0.8333, 0.3038, 0.6096], ["O", 0.3721, 0.8751, 0.9851], ["O", 0.3427, 0.8279, 0.6644], ["O", 0.1082, 0.967, 0.8123], ["N", 0.8495, 0.2986, 0.728], ["N", 0.6804, 0.8387, 0.8912], ["O", 0.031, 0.0346, 0.4913], ["Ti", 0.4547, 0.9607, 0.6863], ["O", 0.852, 0.9078, 0.4549], ["O", 0.7049, 0.0027, 0.5341], ["Ti", 0.9216, 0.1339, 0.7044], ["Ti", 0.4436, 0.1025, 0.7703], ["Ti", 0.6577, 0.4944, 0.8141], ["N", 0.7797, 0.3804, 0.8048], ["Ti", 0.8185, 0.7374, 0.8028], ["N", 0.6002, 0.8722, 0.7152], ["O", 0.9355, 0.7729, 0.956], ["O", 0.9462, 0.3566, 0.569], ["O", 0.3711, 0.552, 0.6708], ["O", 0.0851, 0.1078, 0.7276], ["Ti", 0.7153, 0.0883, 0.6485], ["Ti", 0.7471, 0.9497, 0.7446], ["Ti", 0.8416, 0.4249, 0.5276], ["N", 0.2318, 0.2702, 0.6706], ["O", 0.6392, 0.6562, 0.7647], ["O", 0.5889, 0.4671, 0.6978], ["Ti", 0.7595, 0.4066, 0.6915], ["Ti", 0.5323, 0.0169, 0.5584], ["Ti", 0.3835, 0.8321, 0.5336], ["O", 0.588, 0.183, 0.7847], ["Ti", 0.0017, 0.5818, 0.6398], ["Ti", 0.1656, 0.5149, 0.8857], ["O", 0.2075, 0.0428, 0.9662], ["Ti", 0.1928, 0.2467, 0.8332], ["O", 0.8556, 0.4592, 0.6442], ["O", 0.1014, 0.8905, 0.6469], ["O", 0.5138, 0.4514, 0.7873], ["Hf", 0.6618, 0.6784, 0.5807], ["O", 0.7997, 0.9928, 0.9552], ["O", 0.3399, 0.0439, 0.6412], ["Ti", 0.0767, 0.7667, 0.8165], ["O", 0.0785, 0.3185, 0.7901], ["O", 0.2362, 0.1849, 0.4861], ["Ti", 0.5036, 0.4928, 0.6414], ["N", 0.2767, 0.1584, 0.7824], ["O", 0.1119, 0.6347, 0.9861], ["O", 0.7121, 0.2667, 0.6559], ["N", 0.7925, 0.0422, 0.8692], ["O", 0.6433, 0.6561, 0.645], ["O", 0.7335, 0.6314, 0.8426], ["O", 0.6289, 0.1231, 0.4572], ["Ti", 0.4435, 0.5107, 0.7387], ["O", 0.4854, 0.7354, 0.8391], ["O", 0.5404, 0.8042, 0.5594], ["N", 0.6415, 0.1343, 0.9816], ["Hf", 0.7174, 0.6989, 0.7037], ["Ti", 0.7177, 0.1783, 0.5374], ["O", 0.1523, 0.6669, 0.8563], ["Ti", 0.1771, 0.2871, 0.7366], ["N", 0.1336, 0.8176, 0.7484], ["Ti", 0.2489, 0.904, 0.615], ["O", 0.7179, 0.7596, 0.4922], ["O", 0.1239, 0.6212, 0.4615], ["N", 0.1229, 0.4552, 0.6269], ["Ti", 0.9376, 0.8576, 0.633], ["O", 0.1583, 0.1886, 0.5791], ["Hf", 0.9492, 0.4377, 0.7663], ["N", 0.9778, 0.6414, 0.7841], ["O", 0.5798, 0.0109, 0.6254], ["N", 0.4652, 0.3358, 0.6215], ["O", 0.9523, 0.4763, 0.4864], ["O", 0.2548, 0.1586, 0.8774], ["O", 0.8073, 0.8196, 0.584], ["O", 0.2817, 0.7623, 0.5806], ["Ti", 0.5386, 0.3648, 0.5594], ["N", 0.9008, 0.7231, 0.6678], ["O", 0.2433, 0.4977, 0.9401], ["O", 0.5078, 0.7059, 0.9472], ["Ti", 0.2102, 0.4744, 0.679], ["Ti", 0.626, 0.399, 0.9234], ["Hf", 0.8654, 0.8727, 0.9081], ["Ti", 0.936, 0.3033, 0.8962], ["N", 0.7061, 0.3461, 0.569], ["N", 0.8622, 0.0801, 0.7796], ["O", 0.5327, 0.5383, 0.5834], ["N", 0.0754, 0.4103, 0.7168], ["O", 0.9684, 0.2234, 0.6523], ["N", 0.8443, 0.8095, 0.7418], ["Ti", 0.7519, 0.218, 0.7739], ["Ti", 0.9406, 0.0423, 0.8355], ["O", 0.698, 0.5158, 0.9572], ["N", 0.1289, 0.6359, 0.6881], ["N", 0.5417, 0.1819, 0.5473], ["N", 0.9238, 0.8253, 0.8389], ["O", 0.3125, 0.4048, 0.7354], ["Ti", 0.1822, 0.0004, 0.7614], ["Ti", 0.3859, 0.2024, 0.6563], ["O", 0.5283, 0.446, 0.5029], ["O", 0.4855, 0.9549, 0.4936], ["N", 0.2591, 0.7898, 0.4942], ["O", 0.0277, 0.677, 0.5937], ["Hf", 0.1791, 0.0719, 0.5316], ["Hf", 0.5819, 0.6835, 0.8877], ["Ti", 0.2629, 0.7422, 0.7102], ["O", 0.7995, 0.1359, 0.5948], ["O", 0.6933, 0.879, 0.7996], ["Hf", 0.1212, 0.1046, 0.9161], ["O", 0.5074, 0.3198, 0.954], ["N", 0.006, 0.2318, 0.9462], ["O", 0.7292, 0.1087, 0.7142], ["Hf", 0.5047, 0.7997, 0.7771], ["O", 0.9612, 0.7906, 0.5136], ["O", 0.4869, 0.9721, 0.809], ["Ti", 0.7026, 0.12, 0.9203], ["Ti", 0.8157, 0.8619, 0.5245], ["O", 0.2384, 0.4039, 0.8515], ["O", 0.7522, 0.2891, 0.9083], ["O", 0.0098, 0.4542, 0.8907], ["Ti", 0.1116, 0.2819, 0.6255], ["O", 0.0212, 0.9679, 0.896], ["O", 0.3564, 0.3717, 0.4544], ["O", 0.109, 0.9201, 0.5671], ["O", 0.8226, 0.5434, 0.724], ["N", 0.7854, 0.2763, 0.4924], ["Hf", 0.1165, 0.7524, 0.5413], ["O", 0.8708, 0.3843, 0.9897], ["N", 0.3801, 0.6733, 0.7481], ["N", 0.4639, 0.127, 0.7057], ["Ti", 0.6316, 0.962, 0.8536], ["N", 0.8625, 0.9931, 0.6671], ["O", 0.5678, 0.0829, 0.8918], ["O", 0.3561, 0.9373, 0.7419], ["N", 0.3439, 0.9845, 0.5595]]}, "definitions": "The barrier for holes is the channel's valence edge less the insulator's, and that for electrons is the insulator's conduction edge less the channel's. By our own rule, the glass's valence edge passes over one filled level for every 20 anions, which in oxides usually puts it 0.2 to 0.7 eV under the highest, and with nitrogen can put it further. Its conduction edge passes over up to as many empty levels that are spread over fewer than ten atoms.", "notes_on_the_results": {"why_null": "Most of this design's stacks have no gap, so charge can cross their interfaces and pin the line-up. The mean barriers are left null, as are those of each stack with no gap."}, "run_times": ["r²SCAN and HSE06 on the channel's crystal in our DFT code (8 atoms): 26 s on 16 vCPUs (Intel Xeon).", "melt, quench and vibrations of the glass with PET-MAD, 6 runs (107 atoms): 1,884 to 1,922 s each on 4 vCPUs (AMD EPYC).", "r²SCAN relaxation of the glass in our DFT code, with no result: 953 s on 16 vCPUs (Intel Xeon).", "r²SCAN relaxation of the glass in our DFT code, 5 runs (107 atoms): 453 to 634 s each on 16 vCPUs (Intel Xeon).", "levels of the glass in our DFT code, once with HSE06 and twice with dielectric-dependent PBE0, 5 runs (107 atoms): 403 to 906 s each on 16 vCPUs (AMD EPYC, Intel Xeon).", "melt and quench of the insulator on the channel with PET-MAD, 10 runs (225 atoms): 526 to 1,577 s each on 16 vCPUs (AMD EPYC, Intel Xeon).", "r²SCAN relaxation of the stack in our DFT code, 10 runs (225 atoms): 147 to 500 s each on 16 vCPUs (Intel Xeon)."]}